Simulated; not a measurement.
{"formula": "MgSnAsP", "space_group": "Cc", "property": "second-order optical susceptibility", "method": {"name": "r²SCAN perturbation theory to third order, for the electrons at low frequency with the ions held, on the structure from r²SCAN+rVV10", "program": "The DFT code, with our own scripts for the figures over directions", "known_error": "In our tests on CdTe, ZnGeP₂, GaAs and ZnO, whose gaps in r²SCAN are under 1.5 eV, the largest entries were 1.2, 1.2, 1.35 and 3.2 times those measured with infrared light (ZnO's by Zu et al., arXiv:2304.14532), and a smaller entry was far rougher."}, "notes": ["The response has local fields but no excitons, and keeps r²SCAN's own gap, which is about 1.4 eV on its k-mesh, though a mesh can miss the band edges.", "d is half of χ⁽²⁾, in Voigt's notation with x along a, y along b and z normal to both. Symmetry, and Kleinman's at low frequency, gives the entries that aren't listed, and all change sign in the inverted crystal.", "A powder's d is Kurtz and Perry's root mean square over orientations, which ignores phase matching. The largest d is a size, without its sign.", "The values leave out spin–orbit coupling.", "The remaining notes are on the crystal's structure and ground state.", "The gap in r²SCAN+rVV10 is typically 20 to 30% too narrow, by our tests."], "structure": {"cell": {"a": 8.455, "b": 8.457, "c": 7.181, "beta": 125.78}, "sites": [["Mg", "4a", 0, 0.1332, 0], ["Sn", "4a", 0.0102, 0.3784, 0.5001], ["As", "4a", 0.131, 0.1234, 0.7495], ["P", "4a", 0.1301, 0.3782, 0.2507]], "relaxed_in": "r²SCAN+rVV10", "starting_structure": "a calculated one from the Open Quantum Materials Database"}, "values": {"powder_d_pm_per_V": 63.9, "largest_d_with_pump_and_harmonic_polarised_alike_pm_per_V": 89.1, "light_polarised_for_that_d": "at θ = 57° from z and φ = 180° from x", "d_pm_per_V": {"d32": 76.1, "d31": -74.5, "d11": 12.3, "d12": -5.42, "d13": -4.71, "d33": 1.54}, "refractive_indices_for_light_polarised": {"at θ = 87° from z and φ = 0° from x": 2.931, "along b": 2.935, "at θ = 3° from z and φ = 180° from x": 3.044}, "miller_ratio_pm_per_V": 0.133}, "ground_state": {"method": "r²SCAN+rVV10", "program": "dft", "energy_above_hull_meV_per_atom": 2, "magnetic_order": "none"}, "notes_on_the_results": {"notes": ["Miller's ratio is the powder's d over the cube of the mean linear susceptibility. The run bounds its own numerical error at 0.02 pm/V in an entry of d."]}, "run_times": {"this_property": ["r²SCAN DFPT Raman tensors and χ⁽²⁾ with their ground state (8 atoms, 4×4×4 k-mesh, 648-point k-mesh for the density and further k-points of its own for the field's response): 13 min on 16 vCPUs (AMD EPYC)."]}}